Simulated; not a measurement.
{"formula": "CaAl12O19", "space_group": "P6_3/mmc", "property": "core-level binding energy in X-ray photoemission", "of": {"line": "Ca 2p3/2"}, "method": {"name": "HSE06 without the valence electrons' spin–orbit coupling, with a core electron taken out of one atom in a supercell of 192 atoms, and the valence electrons relaxed (ΔSCF)", "program": "dft", "known_error": "In our tests without moments, this calculation in HSE06 missed 25 measured lines of B to Ti by 0.45 eV on average, mostly on the low side."}, "notes": ["The hole leaves the supercell charged. The DFT code adds 0.36 eV for its periodic images, with the electrons' permittivity of 3.1 that it gives in r²SCAN.", "Counted from the valence band's top, an energy tells as much of that top as of the atom's charge, and a spectrum that is counted from the Fermi level would lie higher.", "The energies are the calculation's own, with no measured line to set their scale. In the supercell, the DFT code's search for a lower state of the electrons was off. Satellites, vibrations and surfaces are left out.", "The remaining notes are on the crystal's structure and ground state.", "The gap in r²SCAN is typically 20 to 30% too narrow, by our tests."], "structure": {"cell": {"a": 5.562, "c": 21.818}, "sites": [["Ca", "2c", "1/3", "2/3", 0.25], ["Al", "2a", 0, 0, 0], ["Al", "2b", 0, 0, 0.25], ["Al", "4f", "1/3", "2/3", 0.5283], ["Al", "4f", "1/3", "2/3", 0.6912], ["Al", "12k", 0.1683, 0.3366, 0.1095], ["O", "4e", 0, 0, 0.1502], ["O", "4f", "1/3", "2/3", 0.0546], ["O", "6h", 0.8184, 0.6368, 0.25], ["O", "12k", 0.155, 0.31, 0.5523], ["O", "12k", 0.4966, 0.9932, 0.1494]], "relaxed_in": "r²SCAN", "starting_structure": "a calculated one from the Materials Project"}, "values": {"binding_energy_from_the_valence_band_top_eV": 344.24, "counted_from": "the valence band's top"}, "ground_state": {"method": "r²SCAN", "program": "dft", "energy_above_hull_meV_per_atom": 2, "magnetic_order": "none"}, "notes_on_the_results": {"notes": ["The same calculation in plain r²SCAN gives 347.39 eV. Part of that difference is the core's own, and alike in all of the element's crystals."]}, "run_times": {"this_property": ["HSE06 single point (64 atoms, 12 k-points): 2.3 min on 16 vCPUs (Intel Xeon).", "r²SCAN DFPT permittivity and Born charges with their ground state (64 atoms, 32 k-points, 32-point k-mesh for the field's response in a reduced basis): 9.4 min on 16 vCPUs (Intel Xeon).", "pydefect, image-charge correction: 2 s on 4 vCPUs (AMD EPYC).", "HSE06 ΔSCF core-level binding energy from a ground state and a spin-polarised core-hole run (192 atoms, 4 k-points): 44 min on 32 vCPUs (Intel Xeon).", "r²SCAN single point (64 atoms, 12 k-points): 28 s on 4 vCPUs (Intel Xeon).", "r²SCAN ΔSCF core-level binding energy from a ground state and a spin-polarised core-hole run (192 atoms, 4 k-points): 71 s on 16 vCPUs (AMD EPYC).", "Together these used 27 vCPU-hours."]}}